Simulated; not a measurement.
{"material": "amorphous SiO₂/largely crystalline HfO₂ with an oxide layer of Po, at 3.6×10¹⁴ cations/cm²", "family": "thinner and thicker dipole layers between amorphous silica and largely crystalline hafnia", "design": {"dopant": "Po", "codopant": null, "share": 50, "cations": 4}, "added_cations_1e14_per_cm2": {"Po": 3.63}, "method": "Learned potentials made this structure. NEP89 quenched the two films, and PET-MAD relaxed them, and then, with every mass set to 25 u, melted the middle of the stack at 5000 K, held it at 3200 K for 4.5 ps, cooled it to 1400 K in 9 ps and then to 100 K, and relaxed it. r²SCAN at 500 eV (PAW, Γ point, dipole correction) then relaxed it for up to 12 steps, towards 0.12 eV/Å. Atoms tagged 0 stayed where the potentials put them, and those tagged 2 moved as one body. The undoped stacks' and crystalline oxides' values were calculated beforehand in the DFT code, with the same PAW files. A threshold shift is the vacuum step of a blank, which is the same stack with a layer of HfO₂, less this stack's. The blank's layer has as many cations as this one. What HSE06 adds to the blank is taken from a blank with eight. No cell was tested for whether bonds still join the silica to the hafnia.", "check_against_measurements": "At this dose the method failed its check. With La, Al and Y, mean shifts from the blank were 0.165 V off, where predicting no shift gives 0.166, though the three came out in the measured order. From the stack with no layer, which wasn't the check's zero, they were 0.05 V off. The measured values were interpolated or scaled from other doses, and the other elements and quantities are unchecked at this one. No measured shift was compared for Po.", "limits": "There is no silicon channel, gate metal or fixed charge, and the layer was put at the interface by hand. The potentials have no explicit long-range electrostatics. PET-MAD's energies favour large dipoles more than r²SCAN's do, so it probably exaggerates differences between layers. The slab's free faces can set its gap. The melt's height is fixed by an assumed volume for each oxide, which the added thickness mostly repeats.", "note": "This is one small glass. Its step scatters from glass to glass by 0.6 to 1.2 V, depending on the layer, so only the mean of many is a prediction. A state's shares are as the DFT code divides it among the atoms, and another division would give other shares.", "zero_of_the_shifts": "The blank only adds HfO₂ to HfO₂, which should shift nothing, yet its vacuum step lies 0.21 ± 0.05 V from that of the stack with no layer, for an unknown cause. So the zero of these shifts is unsure by about that much, and those from the blank were mostly more negative than the measured ones.", "threshold_shift_of_all_cells_V": {"mean": -0.795, "standard_error": 0.072, "cells": 125, "mean_from_the_stack_with_no_layer": -0.567}, "r2SCAN": {"vacuum_step_hafnia_less_silica_eV": -1.453, "slab_gap_eV": 3.755, "highest_filled_state_shares": {"Si": 0.0, "O": 0.89, "Hf": 0.05, "Po": 0.06}, "lowest_empty_state_shares": {"Si": 0.03, "O": 0.47, "Hf": 0.04, "Po": 0.46}, "threshold_shift_V": -0.125, "largest_force_left_eV_per_angstrom": 0.358, "dopants": {"Po": {"effective_coordination_number": 4.07, "oxygen_bond_angstrom": 2.11, "share_of_its_oxygens_on_Si": 0.56, "share_of_its_oxygens_on_Hf": 0.5}}, "Si_O_Si_bridges": 38, "oxygens_on_one_Si": 20, "O_O_bonds": 0}, "structure_from_the_learned_potentials": {"cell_angstrom": [10.5, 10.5, 28.0], "elements": "Si O O O O Si O Si O O O O O O O O Si O O O O Si Si O Si Si Si Si O O O O O O O O O Si O O O Si Si O O O Si O Si Si Si Si O O Si O O O O O O O Si Si O O Si Si O Si O O O O O O O Hf O O O O O O Hf Hf Hf Hf Hf Hf Hf O O Hf Hf Hf Hf Hf Hf Hf Hf Hf Hf O O O O O Hf O O O Hf O O Hf O O O O O O O O O O O O O Hf O O Hf O O O O O Hf O O O O O Po Po O Po O Po O O O O O O", "tags": "000001100110010111111111100010001000000110111110011101001001010011111110221112121112121112222121111112212212211121221112221222122211222211122112111111111111", "positions_angstrom": [[9.438, 1.567, 7.289], [3.667, 6.087, 7.449], [10.252, 8.343, 5.669], [7.912, 2.169, 7.442], [0.241, 3.894, 8.57], [9.32, 8.134, 12.164], [1.82, 2.277, 10.128], [0.986, 3.529, 7.197], [6.335, 0.138, 7.204], [6.139, 4.219, 10.839], [6.214, 2.61, 15.793], [3.45, 8.221, 8.972], [4.907, 9.695, 5.312], [9.909, 3.137, 12.904], [9.073, 8.654, 8.168], [4.724, 6.104, 12.114], [0.229, 6.824, 14.277], [1.911, 3.734, 12.273], [10.306, 4.816, 10.936], [10.465, 0.713, 11.227], [8.353, 9.494, 12.114], [4.884, 5.276, 10.736], [5.97, 3.32, 14.379], [5.626, 10.482, 11.781], [9.676, 4.727, 9.447], [6.342, 1.71, 7.559], [2.511, 9.424, 8.382], [1.383, 8.343, 5.872], [9.905, 7.974, 10.679], [2.467, 2.821, 7.319], [5.47, 8.047, 7.252], [5.261, 2.635, 6.743], [3.852, 1.976, 11.754], [9.355, 0.16, 6.509], [1.267, 4.969, 6.523], [10.402, 2.577, 6.433], [9.43, 6.233, 8.909], [3.481, 10.419, 5.724], [10.253, 1.352, 8.683], [1.742, 10.259, 9.517], [5.154, 6.319, 9.475], [2.72, 5.62, 6.202], [2.843, 3.059, 11.115], [8.263, 3.953, 9.419], [6.129, 2.183, 9.124], [7.377, 7.937, 10.031], [0.392, 4.291, 12.336], [7.583, 8.795, 5.924], [6.082, 9.27, 6.388], [4.81, 1.072, 12.698], [7.463, 9.153, 15.688], [8.882, 7.68, 9.433], [2.229, 6.995, 5.438], [3.91, 0.306, 13.817], [9.071, 9.065, 6.58], [2.196, 9.582, 5.153], [7.21, 1.844, 18.075], [1.453, 8.596, 7.478], [3.56, 4.339, 5.536], [5.453, 6.657, 14.832], [3.37, 10.364, 7.364], [8.135, 7.032, 12.621], [4.518, 7.212, 8.261], [3.714, 2.834, 6.222], [7.498, 7.629, 16.37], [6.879, 8.763, 14.233], [10.169, 0.362, 15.514], [7.056, 3.119, 10.101], [9.048, 9.646, 15.565], [0.812, 1.044, 9.868], [5.964, 2.075, 13.306], [3.457, 1.497, 5.293], [0.294, 9.845, 20.82], [3.798, 2.071, 21.028], [0.284, 6.013, 17.186], [4.433, 3.904, 14.37], [3.654, 3.42, 17.401], [7.296, 0.598, 22.409], [5.595, 6.02, 18.541], [7.292, 9.844, 20.822], [7.898, 4.408, 17.011], [7.057, 4.492, 14.098], [1.933, 3.443, 19.265], [5.544, 7.005, 22.84], [7.231, 4.965, 18.79], [3.796, 0.597, 22.407], [8.829, 2.641, 17.244], [7.345, 10.404, 18.726], [1.968, 7.226, 17.181], [2.045, 8.436, 21.304], [9.045, 3.189, 21.324], [9.043, 4.563, 22.793], [2.046, 1.748, 22.844], [9.246, 7.317, 17.402], [5.545, 8.435, 21.304], [0.328, 9.988, 18.676], [7.397, 6.412, 14.494], [5.284, 2.196, 17.471], [2.618, 10.408, 15.268], [3.913, 4.995, 18.636], [1.999, 2.191, 17.681], [7.294, 5.855, 22.419], [3.794, 5.856, 22.418], [5.554, 3.532, 19.114], [9.044, 7.004, 22.839], [5.543, 9.81, 22.771], [0.343, 3.274, 17.268], [2.043, 4.563, 22.793], [5.546, 3.187, 21.325], [0.309, 8.546, 17.263], [1.548, 7.141, 15.097], [1.987, 0.715, 18.999], [0.294, 5.854, 22.417], [6.743, 10.062, 16.793], [3.793, 4.595, 20.839], [0.296, 0.598, 22.407], [0.844, 0.52, 16.716], [0.763, 0.163, 14.329], [9.366, 6.654, 15.151], [0.294, 4.596, 20.838], [5.544, 4.563, 22.793], [7.295, 4.597, 20.838], [2.054, 8.542, 19.141], [0.295, 2.074, 21.029], [9.048, 9.808, 22.772], [2.043, 7.004, 22.838], [0.432, 5.485, 13.395], [3.795, 7.319, 21.023], [0.294, 7.318, 21.021], [9.045, 8.434, 21.305], [8.95, 6.098, 18.947], [9.09, 3.51, 19.209], [2.047, 3.187, 21.324], [9.046, 1.747, 22.846], [7.294, 7.318, 21.021], [7.297, 2.073, 21.03], [5.304, 0.766, 18.94], [3.604, 4.289, 10.388], [0.306, 4.75, 18.757], [5.548, 1.748, 22.847], [2.046, 9.81, 22.773], [3.436, 5.912, 16.568], [8.905, 8.8, 19.0], [3.79, 9.844, 20.819], [9.03, 1.365, 12.508], [3.732, 5.814, 14.409], [5.677, 8.753, 19.217], [3.932, 9.726, 18.64], [2.148, 5.951, 18.842], [6.452, 8.577, 11.912], [3.523, 1.111, 16.611], [9.273, 1.7, 15.48], [9.296, 0.748, 18.389], [7.791, 2.043, 11.095], [3.022, 8.862, 16.369], [10.493, 8.072, 13.234]]}, "structure_after_r2SCAN": {"cell_angstrom": [10.5, 10.5, 28.0], "elements": "Si O O O O Si O Si O O O O O O O O Si O O O O Si Si O Si Si Si Si O O O O O O O O O Si O O O Si Si O O O Si O Si Si Si Si O O Si O O O O O O O Si Si O O Si Si O Si O O O O O O O Hf O O O O O O Hf Hf Hf Hf Hf Hf Hf O O Hf Hf Hf Hf Hf Hf Hf Hf Hf Hf O O O O O Hf O O O Hf O O Hf O O O O O O O O O O O O O Hf O O Hf O O O O O Hf O O O O O Po Po O Po O Po O O O O O O", "tags": "000001100110010111111111100010001000000110111110011101001001010011111110221112121112121112222121111112212212211121221112221222122211222211122112111111111111", "positions_angstrom": [[9.438, 1.567, 7.289], [3.667, 6.087, 7.449], [10.252, 8.343, 5.669], [7.912, 2.169, 7.442], [0.241, 3.894, 8.57], [9.543, 8.131, 12.164], [1.938, 2.252, 9.926], [0.986, 3.529, 7.197], [6.335, 0.138, 7.204], [6.179, 4.216, 10.835], [6.516, 2.611, 15.521], [3.45, 8.221, 8.972], [4.907, 9.695, 5.312], [10.034, 3.207, 12.916], [9.073, 8.654, 8.168], [4.699, 6.092, 12.01], [0.649, 6.844, 14.115], [2.031, 3.557, 12.138], [10.395, 4.806, 10.915], [10.605, 0.873, 11.242], [8.603, 9.502, 12.149], [4.928, 5.258, 10.645], [6.195, 3.245, 14.087], [5.784, 10.369, 11.551], [9.704, 4.744, 9.447], [6.342, 1.71, 7.559], [2.511, 9.424, 8.382], [1.383, 8.343, 5.872], [10.03, 7.95, 10.644], [2.467, 2.821, 7.319], [5.47, 8.047, 7.252], [5.261, 2.635, 6.743], [4.033, 1.91, 11.466], [9.355, 0.16, 6.509], [1.267, 4.969, 6.523], [10.402, 2.577, 6.433], [9.43, 6.233, 8.909], [3.481, 10.419, 5.724], [10.253, 1.352, 8.683], [1.734, 10.228, 9.521], [5.217, 6.318, 9.427], [2.72, 5.62, 6.202], [2.96, 2.989, 10.931], [8.28, 3.998, 9.396], [6.146, 2.193, 9.123], [7.486, 7.901, 10.163], [0.579, 4.259, 12.265], [7.583, 8.795, 5.924], [6.082, 9.27, 6.388], [4.98, 0.995, 12.408], [7.679, 9.288, 15.484], [8.936, 7.687, 9.453], [2.229, 6.995, 5.438], [4.066, 0.289, 13.545], [9.071, 9.065, 6.58], [2.196, 9.582, 5.153], [7.563, 2.096, 17.792], [1.453, 8.596, 7.478], [3.56, 4.339, 5.536], [6.036, 6.646, 14.428], [3.37, 10.364, 7.364], [8.408, 7.076, 12.808], [4.518, 7.212, 8.261], [3.714, 2.834, 6.222], [7.832, 7.729, 16.033], [6.871, 9.426, 14.117], [10.463, 0.395, 15.318], [7.102, 3.129, 10.072], [9.329, 9.676, 15.447], [0.862, 1.059, 9.819], [6.109, 1.987, 13.061], [3.457, 1.497, 5.293], [0.634, 10.076, 20.539], [4.138, 2.302, 20.747], [0.676, 6.288, 17.026], [4.725, 3.97, 14.143], [3.984, 3.61, 17.125], [7.637, 0.83, 22.128], [5.992, 6.245, 18.323], [7.633, 10.076, 20.541], [8.18, 4.711, 16.519], [7.396, 4.281, 13.746], [2.246, 3.642, 18.975], [5.885, 7.237, 22.559], [7.598, 5.183, 18.492], [4.136, 0.828, 22.126], [9.176, 2.824, 16.922], [7.717, 10.661, 18.501], [2.388, 7.41, 16.977], [2.385, 8.667, 21.024], [9.386, 3.42, 21.043], [9.384, 4.794, 22.512], [2.387, 1.98, 22.563], [9.63, 7.61, 17.104], [5.886, 8.667, 21.023], [0.71, 10.214, 18.412], [7.903, 6.0, 14.61], [5.598, 2.367, 17.234], [2.888, 10.507, 15.07], [4.3, 5.208, 18.35], [2.327, 2.402, 17.391], [7.635, 6.086, 22.138], [4.135, 6.087, 22.137], [5.902, 3.755, 18.815], [9.385, 7.236, 22.558], [5.884, 10.041, 22.49], [0.666, 3.504, 16.953], [2.383, 4.794, 22.512], [5.886, 3.418, 21.044], [0.739, 8.797, 16.966], [1.983, 7.2, 14.9], [2.337, 0.946, 18.722], [0.635, 6.086, 22.136], [7.06, 10.151, 16.684], [4.133, 4.826, 20.558], [0.636, 0.83, 22.126], [1.179, 0.734, 16.451], [1.015, 0.114, 14.13], [9.827, 6.631, 15.043], [0.634, 4.828, 20.557], [5.885, 4.795, 22.512], [7.636, 4.828, 20.557], [2.423, 8.774, 18.862], [0.636, 2.305, 20.748], [9.388, 10.039, 22.491], [2.384, 7.236, 22.557], [0.845, 5.48, 13.272], [4.136, 7.55, 20.742], [0.634, 7.55, 20.74], [9.386, 8.665, 21.024], [9.246, 6.346, 18.61], [9.396, 3.759, 18.855], [2.387, 3.419, 21.043], [9.386, 1.979, 22.565], [7.635, 7.549, 20.74], [7.637, 2.304, 20.749], [5.659, 0.984, 18.706], [3.673, 4.272, 10.25], [0.664, 4.963, 18.487], [5.888, 1.979, 22.566], [2.386, 10.041, 22.492], [3.943, 6.152, 16.427], [9.293, 9.05, 18.723], [4.131, 10.075, 20.538], [9.127, 1.465, 12.47], [4.2, 5.924, 14.193], [5.98, 8.944, 18.953], [4.299, 9.944, 18.365], [2.53, 6.147, 18.632], [6.683, 8.577, 12.092], [3.844, 1.258, 16.365], [9.546, 1.726, 15.243], [9.666, 0.997, 18.084], [7.916, 2.075, 11.018], [3.466, 9.025, 16.175], [10.836, 8.072, 13.092]]}, "run_times": ["melt and quench of 2 cells with the learned potential PET-MAD, 64 runs (156 atoms): 1,996 to 5,693 s each on 4 vCPUs (AMD EPYC, Intel Xeon).", "r²SCAN relaxation, 128 runs (156 atoms): 351 to 2,498 s each on 16 vCPUs (AMD EPYC, Intel Xeon).", "HSE06 single point, 4 runs (156 atoms): 860 to 1,402 s each on 16 vCPUs (AMD EPYC, Intel Xeon)."]}